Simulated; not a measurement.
{"formula": "YAlF6", "space_group": "Fm-3m", "property": "spin–orbit splittings at the band edges", "method": {"name": "r²SCAN with spin–orbit coupling", "program": "dft", "known_error": "In our tests on 11 semiconductors with no atom heavier than tellurium, r²SCAN's split-off energies were typically 5% under the measured ones (in Carrier and Wei, arXiv:cond-mat/0403409), while its gaps are usually too narrow, and its spin splittings have had only one test against measurement (Sakano et al., arXiv:1205.3005)."}, "notes": ["The bands, and so the gap, were made self-consistent with spin–orbit coupling, with no atom moved.", "The crystal has an inversion, which with time reversal keeps every level twofold, so no band's spins are split.", "The remaining notes are on the crystal's structure and ground state.", "The gap of a halide in r²SCAN is typically 25 to 35% too narrow, by our tests."], "structure": {"cell": {"a": 7.949}, "sites": [["Y", "4a", 0, 0, 0], ["Al", "4b", 0.5, 0.5, 0.5], ["F", "24e", 0.273, 0, 0]], "relaxed_in": "r²SCAN", "starting_structure": "a calculated one from the Alexandria database"}, "values": {"r²SCAN_gap_without_the_coupling_eV": 8.17, "r²SCAN_gap_with_the_coupling_eV": 8.16, "valence_top_at": "Γ", "conduction_bottom_at": "Γ", "valence_split_off_energy_eV": 0.033, "valence_spin_splitting_meV": 0, "valence_spin_splitting_coefficient_α_eV_Å": 0, "conduction_spin_splitting_meV": 0, "conduction_spin_splitting_coefficient_α_eV_Å": 0}, "ground_state": {"method": "r²SCAN", "program": "dft", "energy_above_hull_meV_per_atom": 43, "magnetic_order": "none"}, "notes_on_the_results": {"notes": ["Without the coupling, the valence edge at Γ is a threefold level. With it, the edge there is fourfold, counting spins, and a twofold level lies 33 meV lower, which is the split-off energy.", "Without the coupling, the conduction edge isn't a threefold level that lies clear of the other bands, so it gets no split-off energy."]}, "run_times": {"this_property": ["r²SCAN+SOC single point with band energies (8 atoms, 4×4×4 k-mesh, with a search for the band edges over many further k-points): 7 s on 16 vCPUs (AMD EPYC)."]}}